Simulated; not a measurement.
{"formula": "SeO2", "space_group": "P4_2/mbc", "property": "band gap under pressure", "method": {"name": "r²SCAN+rVV10, from cells of slightly less and more volume with the shape and atoms relaxed, at 0 K", "program": "dft", "known_error": "In our tests of r²SCAN on nine mostly stiff crystals without moments, the gap's dE/d ln V was on average 1.0 eV from the measured one and its dE/dP 7 meV per GPa, though a soft crystal's error per GPa can be many times that."}, "notes": ["Its molecules, chains or layers are only weakly bound to one another, so the modulus, and any slope per GPa, is rough.", "The remaining notes are on the crystal's structure and ground state.", "The gap in r²SCAN+rVV10 is typically 20 to 30% too narrow, by our tests."], "caution": "Some of these results are doubtful; see the notes after them.", "values": {"gap_slope_with_pressure_meV_per_GPa": 19.7, "gap_slope_with_log_volume_eV": -0.57, "least_direct_gap_slope_with_log_volume_eV": 1.48, "hydrostatic_bulk_modulus_GPa": 28.7}, "structure": {"cell": {"a": 8.283, "c": 5.065}, "sites": [["Se", "8h", 0.1352, 0.207, 0], ["O", "8g", 0.3622, 0.8622, 0.25], ["O", "8h", 0.0586, 0.8278, 0]], "relaxed_in": "r²SCAN+rVV10", "starting_structure": "a measured one from the Crystallography Open Database"}, "ground_state": {"method": "r²SCAN+rVV10", "program": "dft", "energy_above_hull_meV_per_atom": 0, "band_gap_eV": 4.03, "magnetic_order": "none"}, "notes_on_the_results": {"notes": ["With 2% less and more volume (steps of 0.02 in ln V), and the shape and atoms relaxed, the pressure changes by +0.62 and −0.53 GPa, which is a bulk modulus of 28.7 GPa. Each 1% of volume changes a by 0.43% and c by 0.15%.", "The r²SCAN+rVV10 gap changes by +13 meV when squeezed and by −10 meV when stretched, so dE/d ln V is −0.57 eV and dE/dP is 19.7 meV per GPa.", "The least direct gap changes by −30 meV when squeezed and by +30 meV when stretched, so its dE/d ln V is 1.48 eV and its dE/dP is −51.6 meV per GPa.", "A slope of under 1 eV in the volume is within the method's error, so even its sign is unsure."]}, "run_times": {"this_property": ["r²SCAN+rVV10 relaxation in a fixed cell, 5 runs (24 atoms, 128 k-points): from 28 s (4 steps) to 2.5 min (6 steps) on 16 vCPUs, summing to 6.4 min.", "r²SCAN+rVV10 single point with band energies, 3 runs (24 atoms, 24 k-points, bands at 30 k-points): 6 to 7 s each on 16 vCPUs (AMD EPYC), summing to 19 s.", "Together these used 1.8 vCPU-hours."]}}